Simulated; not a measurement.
{"material": "amorphous SiO₂/largely crystalline HfO₂ with an oxide layer of 75% Gd and 25% Li", "family": "dipole layers between amorphous silica and largely crystalline hafnia", "design": {"dopant": "Gd", "codopant": "Li", "share": 25}, "added_cations_1e14_per_cm2": {"Gd": 5.44, "Li": 1.81}, "method": "Learned potentials made this structure. NEP89 quenched the two films, and PET-MAD relaxed them, and then, with every mass set to 25 u, melted the middle of the stack at 5000 K, held it at 3200 K for 4.5 ps, cooled it to 1400 K in 9 ps and then to 100 K, and relaxed it. r²SCAN in VASP at 420 eV (PAW, Γ point, dipole correction) then relaxed it for up to 12 steps, towards 0.12 eV/Å. Atoms tagged 0 stayed where the potentials put them, and those tagged 2 moved as one body. A threshold shift is the vacuum step of a blank, which is the same stack with a layer of HfO₂, less this stack's. The learned potential is poor for open 4f shells, so it melted Y in place of Gd, and only the DFT relaxation tells the two apart. There Gd is trivalent, with its 4f electrons held in the core, so their levels are left out of the gap. Our DFT code has no PAW file of Eu, Gd or Yb with 4f in the core, so VASP calculated these cells. The undoped ones are our DFT code's.", "check_against_measurements": "This method missed its check: for six elements, differences between mean shifts were 0.32 V off, where 0.25 was allowed and predicting no change gives 0.44. That supports a large change's direction, and not its size. The other quantities are unchecked. Measured with Gd alone, in other stacks: about −0.35 V from a cap of unknown dose, though +0.11 V without the gate's silicon overlayer (Caraveo-Frescas et al., Applied Physics Letters, 2012). No measured shift was compared for Li.", "limits": "There is no silicon channel, gate metal or fixed charge, and the layer was put at the interface by hand. The potentials have no explicit long-range electrostatics. PET-MAD's energies favour large dipoles more than r²SCAN's do, so it probably exaggerates differences between layers. The slab's free faces can set its gap. The melt's height is fixed by an assumed volume for each oxide, which the added thickness mostly repeats.", "note": "This is one small glass. Its step scatters from glass to glass by 0.6 to 1.2 V, depending on the layer, so only the mean of many is a prediction. A state's shares are of its weight inside VASP's PAW spheres, and another division would give other shares.", "zero_of_the_shifts": "The blank only adds HfO₂ to HfO₂, which should shift nothing, yet its vacuum step lies 0.26 ± 0.05 V from that of the stack with no layer, for an unknown cause. So the zero of these shifts is unsure by about that much, and those from the blank were mostly more negative than the measured ones.", "threshold_shift_of_all_cells_V": {"mean": -0.629, "standard_error": 0.085, "cells": 126, "mean_from_the_stack_with_no_layer": -0.366}, "r2SCAN": {"vacuum_step_hafnia_less_silica_eV": -0.006, "slab_gap_eV": 4.009, "highest_filled_state_shares": {"O": 0.94, "Si": 0.0, "Hf": 0.06, "Gd": 0.0, "Li": 0.0}, "lowest_empty_state_shares": {"O": 0.33, "Si": 0.11, "Hf": 0.32, "Gd": 0.23, "Li": 0.01}, "threshold_shift_V": -1.417, "largest_force_left_eV_per_angstrom": 0.374, "dopants": {"Gd": {"effective_coordination_number": 4.96, "oxygen_bond_angstrom": 2.292, "share_of_its_oxygens_on_Si": 0.46, "share_of_its_oxygens_on_Hf": 0.69}, "Li": {"effective_coordination_number": 2.38, "oxygen_bond_angstrom": 1.889, "share_of_its_oxygens_on_Si": 0.4, "share_of_its_oxygens_on_Hf": 0.6}}, "Si_O_Si_bridges": 41, "oxygens_on_one_Si": 14, "O_O_bonds": 0}, "structure_from_the_learned_potentials": {"cell_angstrom": [10.5, 10.5, 29.0], "elements": "O O Si O O O O O O Si Si O Si Si Si O O O Si O O O Si O O O Si Si O O Si O O O Si O Si O O Si O O O O O Si O Si O Si Si O O Si Si Si O O O O O Si O O O O Si Si O O O O Hf Hf O Hf O O Hf O Hf O O Hf Hf O Hf O Hf O O O O O O Hf O O O O O Hf O Hf O O Hf Hf O O Hf O O O O O O O O O Hf O O O O Hf O O Hf Hf Hf O O Hf O Hf Hf O O O O O Hf O Gd Li O Gd Gd O O O O O O O Li Gd O O Gd Gd", "tags": "100001000111110101000100000111101001000111011101100111001001000100101010111212121111222121222211111122111121212122212122121122121111222222221122111111111111111111", "positions_angstrom": [[5.49, 4.406, 10.347], [2.27, 1.735, 8.539], [4.449, 5.534, 6.341], [8.019, 7.15, 5.349], [8.524, 3.012, 6.573], [10.447, 5.341, 10.616], [5.318, 6.712, 5.6], [0.569, 9.319, 8.789], [6.514, 10.289, 7.839], [2.573, 0.71, 9.778], [3.017, 7.149, 12.085], [5.852, 8.959, 9.94], [10.433, 1.19, 11.437], [1.694, 8.142, 14.726], [6.81, 8.898, 8.656], [8.104, 4.424, 10.969], [5.598, 1.404, 5.976], [8.328, 9.052, 9.277], [6.651, 0.181, 6.241], [6.735, 7.722, 7.547], [9.37, 0.597, 7.992], [7.909, 7.467, 16.156], [8.494, 4.187, 7.686], [1.124, 5.967, 8.464], [9.398, 8.479, 7.04], [2.342, 7.92, 7.318], [1.857, 1.486, 6.951], [9.543, 4.03, 10.288], [3.686, 1.095, 10.887], [1.733, 9.76, 14.922], [4.561, 1.603, 12.195], [7.057, 4.287, 8.386], [3.992, 3.169, 12.467], [2.818, 5.676, 6.247], [5.484, 4.293, 8.731], [1.454, 4.179, 13.037], [4.62, 2.615, 6.474], [8.17, 0.663, 5.804], [8.886, 5.684, 7.27], [5.917, 8.117, 11.325], [2.042, 7.831, 13.168], [6.6, 6.702, 10.859], [1.88, 10.378, 6.719], [4.379, 7.989, 11.844], [10.103, 2.826, 11.193], [1.452, 5.678, 10.039], [4.791, 5.529, 7.937], [2.788, 4.26, 12.174], [6.824, 8.75, 12.499], [1.972, 9.331, 7.953], [1.638, 6.504, 6.998], [6.172, 1.507, 11.926], [8.968, 0.519, 11.542], [6.638, 5.132, 11.28], [9.27, 1.555, 6.669], [6.573, 7.714, 5.927], [2.123, 6.992, 10.721], [0.367, 1.914, 6.392], [4.869, 4.063, 5.742], [8.005, 10.168, 17.256], [4.868, 2.918, 8.075], [9.285, 6.987, 6.387], [3.149, 9.836, 8.945], [4.4, 0.876, 13.626], [9.59, 3.572, 8.714], [6.321, 9.27, 5.454], [6.651, 10.486, 16.346], [9.541, 9.507, 8.296], [1.071, 0.647, 10.41], [3.066, 2.214, 6.154], [2.398, 4.43, 10.547], [0.346, 6.641, 5.996], [6.64, 6.698, 17.644], [8.324, 4.327, 19.431], [2.869, 7.527, 15.649], [3.051, 0.556, 22.114], [6.161, 0.584, 19.917], [8.301, 9.648, 21.635], [1.614, 3.085, 16.563], [6.55, 7.243, 23.649], [8.577, 2.676, 16.183], [8.239, 5.373, 17.749], [8.416, 2.608, 18.332], [0.323, 0.849, 14.625], [10.05, 5.804, 22.125], [3.047, 4.43, 23.599], [8.304, 3.139, 23.222], [3.056, 0.451, 19.895], [4.802, 8.391, 23.219], [1.977, 4.988, 17.53], [1.302, 6.92, 21.833], [4.799, 1.674, 21.828], [4.801, 6.922, 21.831], [3.049, 9.68, 23.582], [6.406, 5.126, 12.869], [4.542, 1.506, 18.884], [8.943, 6.045, 14.123], [0.902, 2.771, 18.546], [6.651, 5.476, 19.892], [10.104, 5.097, 19.875], [10.049, 7.242, 23.648], [3.051, 5.803, 22.125], [6.465, 8.238, 18.637], [1.539, 4.425, 19.519], [3.567, 4.063, 15.639], [10.154, 0.661, 20.008], [6.55, 5.806, 22.122], [9.489, 6.054, 16.143], [10.055, 1.989, 23.642], [10.366, 4.226, 15.76], [8.301, 8.394, 23.22], [5.485, 6.152, 15.528], [8.306, 4.398, 21.642], [1.305, 1.674, 21.823], [1.296, 9.645, 21.635], [3.3, 3.161, 19.567], [6.553, 9.686, 23.591], [0.601, 9.954, 17.652], [4.806, 9.646, 21.636], [10.056, 4.432, 23.6], [1.318, 0.794, 18.915], [3.051, 1.986, 23.649], [2.892, 1.503, 17.438], [6.388, 9.489, 15.108], [4.796, 4.396, 21.643], [4.8, 3.139, 23.224], [7.05, 1.411, 15.579], [6.551, 4.432, 23.593], [4.738, 4.604, 19.582], [3.535, 5.85, 16.453], [9.712, 8.991, 16.65], [2.059, 1.909, 15.009], [8.299, 6.923, 21.831], [10.053, 0.554, 22.115], [6.551, 1.992, 23.645], [1.301, 8.389, 23.22], [6.551, 0.557, 22.117], [3.053, 7.24, 23.651], [10.05, 9.684, 23.59], [8.302, 1.674, 21.829], [3.02, 5.701, 20.04], [0.253, 7.635, 15.24], [1.304, 3.138, 23.221], [1.301, 4.394, 21.64], [5.559, 4.084, 14.578], [5.496, 9.099, 19.94], [7.498, 4.138, 15.485], [9.877, 4.184, 13.432], [8.176, 0.536, 19.262], [10.024, 7.325, 17.591], [3.522, 5.684, 12.583], [4.759, 5.917, 18.004], [0.776, 1.169, 12.78], [10.43, 1.773, 16.419], [9.333, 9.962, 14.794], [9.148, 2.189, 14.155], [7.361, 0.879, 10.565], [7.584, 0.324, 13.452], [5.712, 3.114, 18.689], [5.281, 0.354, 17.175], [7.032, 7.201, 14.205], [3.537, 0.421, 15.513]]}, "structure_after_r2SCAN": {"cell_angstrom": [10.5, 10.5, 29.0], "elements": "O O Si O O O O O O Si Si O Si Si Si O O O Si O O O Si O O O Si Si O O Si O O O Si O Si O O Si O O O O O Si O Si O Si Si O O Si Si Si O O O O O Si O O O O Si Si O O O O Hf Hf O Hf O O Hf O Hf O O Hf Hf O Hf O Hf O O O O O O Hf O O O O O Hf O Hf O O Hf Hf O O Hf O O O O O O O O O Hf O O O O Hf O O Hf Hf Hf O O Hf O Hf Hf O O O O O Hf O Gd Li O Gd Gd O O O O O O O Li Gd O O Gd Gd", "tags": "100001000111110101000100000111101001000111011101100111001001000100101010111212121111222121222211111122111121212122212122121122121111222222221122111111111111111111", "positions_angstrom": [[5.474, 4.355, 10.337], [2.27, 1.735, 8.539], [4.449, 5.534, 6.341], [8.019, 7.15, 5.349], [8.524, 3.012, 6.573], [10.417, 5.329, 10.6], [5.318, 6.712, 5.6], [0.569, 9.319, 8.789], [6.514, 10.289, 7.839], [2.593, 0.704, 9.778], [2.968, 7.136, 12.09], [5.838, 8.801, 9.911], [10.44, 1.142, 11.417], [1.65, 7.986, 14.778], [6.81, 8.898, 8.656], [8.088, 4.345, 10.94], [5.598, 1.404, 5.976], [8.326, 9.048, 9.266], [6.651, 0.181, 6.241], [6.735, 7.722, 7.547], [9.37, 0.597, 7.992], [7.632, 7.3, 16.235], [8.494, 4.187, 7.686], [1.124, 5.967, 8.464], [9.398, 8.479, 7.04], [2.342, 7.92, 7.318], [1.857, 1.486, 6.951], [9.543, 3.999, 10.3], [3.717, 1.045, 10.879], [1.714, 9.611, 15.002], [4.603, 1.639, 12.144], [7.057, 4.287, 8.386], [3.956, 3.151, 12.369], [2.818, 5.676, 6.247], [5.484, 4.293, 8.731], [1.447, 4.134, 12.999], [4.62, 2.615, 6.474], [8.17, 0.663, 5.804], [8.886, 5.684, 7.27], [5.872, 8.056, 11.351], [1.995, 7.768, 13.199], [6.545, 6.584, 11.094], [1.88, 10.378, 6.719], [4.319, 7.998, 11.845], [10.127, 2.784, 11.177], [1.42, 5.681, 10.043], [4.791, 5.529, 7.937], [2.775, 4.247, 12.131], [6.763, 8.743, 12.495], [1.972, 9.331, 7.953], [1.638, 6.504, 6.998], [6.202, 1.568, 11.834], [8.964, 0.496, 11.456], [6.616, 4.975, 11.35], [9.27, 1.555, 6.669], [6.573, 7.714, 5.927], [2.066, 7.003, 10.725], [0.367, 1.914, 6.392], [4.869, 4.063, 5.742], [7.97, 10.117, 17.1], [4.868, 2.918, 8.075], [9.285, 6.987, 6.387], [3.149, 9.836, 8.945], [4.527, 0.988, 13.623], [9.59, 3.572, 8.714], [6.321, 9.27, 5.454], [6.593, 10.514, 16.3], [9.541, 9.507, 8.296], [1.096, 0.633, 10.398], [3.066, 2.214, 6.154], [2.366, 4.423, 10.503], [0.346, 6.641, 5.996], [6.815, 6.739, 18.056], [8.26, 4.101, 19.441], [2.827, 7.3, 15.643], [2.989, 0.521, 22.064], [6.134, 0.547, 19.883], [8.239, 9.613, 21.585], [1.709, 2.963, 16.567], [6.488, 7.208, 23.598], [8.667, 2.497, 16.282], [8.134, 5.232, 17.847], [8.419, 2.499, 18.284], [0.323, 0.716, 14.622], [9.988, 5.769, 22.075], [2.985, 4.395, 23.549], [8.242, 3.104, 23.171], [2.966, 0.446, 19.854], [4.74, 8.356, 23.169], [2.1, 4.846, 17.509], [1.24, 6.885, 21.783], [4.737, 1.64, 21.778], [4.739, 6.887, 21.78], [2.987, 9.645, 23.532], [6.468, 4.749, 12.914], [4.485, 1.504, 18.895], [8.858, 5.97, 14.148], [0.925, 2.676, 18.536], [6.608, 5.465, 19.895], [10.036, 4.916, 19.806], [9.987, 7.207, 23.598], [2.989, 5.768, 22.075], [6.854, 8.335, 19.053], [1.497, 4.36, 19.458], [3.664, 3.765, 15.764], [10.053, 0.578, 19.978], [6.488, 5.771, 22.072], [9.271, 5.821, 16.151], [9.993, 1.955, 23.592], [10.402, 4.121, 15.814], [8.239, 8.359, 23.17], [5.328, 5.8, 15.202], [8.244, 4.363, 21.592], [1.243, 1.639, 21.773], [1.234, 9.611, 21.585], [3.295, 3.141, 19.559], [6.491, 9.651, 23.541], [0.4, 9.773, 17.706], [4.744, 9.612, 21.586], [9.994, 4.397, 23.549], [1.181, 0.685, 18.881], [2.989, 1.951, 23.598], [2.887, 1.399, 17.412], [6.258, 9.522, 15.07], [4.734, 4.361, 21.592], [4.738, 3.104, 23.173], [6.958, 1.473, 15.563], [6.489, 4.398, 23.543], [4.681, 4.613, 19.536], [3.677, 5.673, 16.362], [9.642, 8.824, 16.563], [2.042, 1.794, 14.959], [8.237, 6.888, 21.781], [9.991, 0.52, 22.065], [6.489, 1.958, 23.594], [1.239, 8.355, 23.169], [6.489, 0.522, 22.066], [2.991, 7.205, 23.601], [9.988, 9.649, 23.54], [8.24, 1.639, 21.778], [2.975, 5.669, 19.989], [0.21, 7.47, 15.292], [1.242, 3.104, 23.171], [1.239, 4.36, 21.59], [5.692, 3.661, 14.675], [5.34, 9.137, 19.917], [7.726, 4.082, 15.592], [9.857, 4.075, 13.503], [8.09, -0.216, 19.332], [9.739, 7.175, 17.578], [3.507, 5.668, 12.514], [4.895, 6.01, 17.93], [0.746, 1.052, 12.773], [10.503, 1.605, 16.44], [9.325, 9.826, 14.712], [9.171, 2.035, 14.188], [7.427, 1.082, 10.532], [7.575, 0.234, 13.403], [5.678, 3.119, 18.678], [5.263, 0.303, 17.206], [6.901, 7.022, 14.191], [3.566, 0.332, 15.464]]}, "run_times": ["melt and quench of 2 cells with the learned potential PET-MAD, 64 runs (162 atoms): 2,185 to 7,418 s each on 4 vCPUs (AMD EPYC, Intel Xeon).", "r²SCAN relaxation in VASP, 126 runs (162 atoms): 1,263 to 5,955 s each on 16 vCPUs (AMD EPYC, Intel Xeon).", "HSE06 single point in VASP, 4 runs (162 atoms): 1,555 to 2,656 s each on 16 vCPUs (AMD EPYC)."]}